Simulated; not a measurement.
{"formula": "Ra2PbThO6", "space_group": "R-3", "property": "electric field gradients and quadrupole couplings", "method": {"name": "r²SCAN", "program": "dft", "known_error": "In our tests on 74 crystals, 83 quadrupole couplings of various elements lay typically 10% from the measured ones, and within 25% four times in five, though small ones can be far off."}, "notes": ["The gradients are for atoms at rest. Vzz is the tensor's principal value of largest size. A coupling is the size of eQVzz/h, for the isotope's tabulated quadrupole moment Q (Stone, IAEA, INDC(NDS)-0833, 2021).", "Spin–orbit coupling is left out, which can move the gradients at and beside Pb and Th. In our tests it moved some heavy elements' by next to nothing, and Bi's in Bi₂Se₃ by over half.", "The remaining notes are on the crystal's structure and ground state.", "Nearly all the compounds of Ra from which the hull is built are copies of like elements' compounds, so a missing competing phase is likelier than usual.", "The gap in r²SCAN is typically 20 to 30% too narrow, by our tests.", "With spin–orbit coupling a gap in r²SCAN is usually too narrow, so it needn't be nearer the real one than the gap without."], "structure": {"cell": {"a": 6.302, "c": 15.339}, "sites": [["Ra", "6c", 0, 0, 0.2494], ["Pb", "3a", 0, 0, 0], ["Th", "3b", 0, 0, 0.5], ["O", "18f", 0.008, 0.4641, 0.7485]], "relaxed_in": "r²SCAN", "starting_structure": "a guess, made by putting other elements into another crystal's structure, with its cell estimated from like compounds, by learned potentials and a fit to DFT's volumes"}, "values": {"sites": {"Ra": {"Vzz_1e21_V_per_m2": 5.91, "asymmetry": 0.0}, "Pb": {"Vzz_1e21_V_per_m2": 0.79, "asymmetry": 0.0}, "Th": {"Vzz_1e21_V_per_m2": 5.19, "asymmetry": 0.0, "isotope": "229Th", "quadrupole_coupling_size_MHz": 390, "highest_NQR_line_MHz": 117}, "O": {"Vzz_1e21_V_per_m2": 5.29, "asymmetry": 0.13, "Vzz_axis": "towards a neighbouring Pb", "isotope": "17O", "quadrupole_coupling_size_MHz": 3.27, "highest_NQR_line_MHz": 0.978}}}, "ground_state": {"method": "r²SCAN", "program": "dft", "energy_above_hull_meV_per_atom": 8, "magnetic_order": "none"}, "notes_on_the_results": {"notes": ["Among the atoms of O, Vzz lies along 3 different directions.", "By Löwdin's projections, O's p orbital along the axis of Vzz holds 1.53 electrons, and the two across it 1.71 each on average. These counts move charge from anions to cations, so they compare only between sites with like neighbours, and to about 0.03 electron. In our tests an imbalance of under 0.2 electron followed the gradient poorly.", "We haven't compared a gradient at Ra, Pb and Th with measurement, so the known error doesn't cover it."]}, "run_times": {"this_property": ["r²SCAN single point with electric field gradients (10 atoms, 6×6×6 k-mesh): 23 s on 4 vCPUs (Intel Xeon).", "r²SCAN single point (10 atoms, 6×6×6 k-mesh): 31 s on 4 vCPUs (Intel Xeon).", "Together these used 3.6 vCPU-minutes."]}}